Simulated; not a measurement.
{"formula": "Ba2(NO3)(OH)3", "space_group": "P-62m", "property": "spin–orbit splittings at the band edges", "method": {"name": "r²SCAN with spin–orbit coupling", "program": "dft", "known_error": "In our tests on 11 semiconductors with no atom heavier than tellurium, r²SCAN's split-off energies were typically 5% under the measured ones (in Carrier and Wei, arXiv:cond-mat/0403409), while its gaps are usually too narrow, and its spin splittings have had only one test against measurement (Sakano et al., arXiv:1205.3005)."}, "notes": ["The bands, and so the gap, were made self-consistent with spin–orbit coupling, with no atom moved.", "The remaining notes are on the crystal's structure and ground state.", "The gap in r²SCAN is typically 20 to 30% too narrow, by our tests."], "structure": {"cell": {"a": 6.94, "c": 3.809}, "sites": [["Ba", "2c", "1/3", "2/3", 0], ["N", "1a", 0, 0, 0], ["H", "3g", 0.3092, 0, 0.5], ["O", "3f", 0.8194, 0, 0], ["O", "3g", 0.4484, 0, 0.5]], "relaxed_in": "r²SCAN", "starting_structure": "a measured one from the Crystallography Open Database"}, "values": {"r²SCAN_gap_without_the_coupling_eV": 3.24, "r²SCAN_gap_with_the_coupling_eV": 3.21, "valence_top_at": "A", "conduction_bottom_at": "A", "valence_spin_splitting_meV": 0, "valence_spin_splitting_coefficient_α_eV_Å": "under 0.05", "conduction_spin_splitting_meV": 0, "conduction_spin_splitting_coefficient_α_eV_Å": "under 0.05"}, "ground_state": {"method": "r²SCAN", "program": "dft", "energy_above_hull_meV_per_atom": 0, "magnetic_order": "none"}, "notes_on_the_results": {"notes": ["Without the coupling, neither edge is a threefold level that lies clear of the other bands, so no split-off energy is given.", "Spins at the valence edge: the band's two branches lie within 1 meV of each other. Near A they have no splitting that is linear in k, or one with a coefficient under 0.05 eV Å.", "Spins at the conduction edge: the band's two branches lie within 1 meV of each other. Near A they have no splitting that is linear in k, or one with a coefficient under 0.05 eV Å."]}, "run_times": {"this_property": ["r²SCAN+SOC single point with band energies (12 atoms, 96 k-points, with a search for the band edges over many further k-points): 15 s on 16 vCPUs (AMD EPYC)."]}}